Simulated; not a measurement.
{"formula": "LiMg2TcN4", "space_group": "Pmn2_1", "property": "relaxed structure and formation energy", "method": {"name": "r²SCAN", "program": "dft", "known_error": "On compounds other than oxides and halides in our tests, it missed measured formation enthalpies by 0.06 eV per atom and volumes by 1.6% on average. Its competing phases and elements may have used any of our builds. Put on one zero, their energies agreed within 0.13 meV per atom in nine of ten, but about one magnetic run in fifty ended in another state."}, "notes": ["A learned potential took the relaxation's first steps, and DFT finished it. No distortion of lower symmetry was looked for, except any that an order of spins or orbitals brings, so the crystal may be unstable against one.", "The hull is built from a list of measured and predicted phases of these elements, in the same method. Most of those were relaxed by a learned potential and then loosely by DFT, which in a few left the potential's cell as it was.", "In our tests the cohesive energies of 22 transition metals missed by 0.4 eV per atom on average, and a compound carries its elements' errors in proportion.", "The density takes Tc's mass number as 98.", "A label such as N1 counts that element's sites, in the structure's order.", "The formation energy is relative to bcc Li, hcp Mg, hcp Tc and N₂ molecules.", "Our list of phases has no other structure of this formula, so none was compared.", "Technetium has no stable isotope, so this crystal is radioactive.", "The gap in r²SCAN is typically 20 to 30% too narrow, by our tests."], "values": {"formation_energy_eV_per_atom": -0.701, "energy_above_hull_meV_per_atom": 0, "cohesive_energy_eV_per_atom": 4.5, "band_gap_eV": 2.45, "gap_is_direct": false, "least_direct_gap_eV": 2.52, "density_g_per_cm3": 3.48, "volume_Å3_per_atom": 12.5, "magnetic_order": "none", "dimensions_of_bonding": 3, "is_polar": true, "nearest_neighbours_Å": {"Tc–N": 1.79, "Mg–N": 2.05, "Li–N": 2.07}, "neighbours": {"Li": "4 N (1 at 2.07, 1 at 2.13 and 2 at 2.17 Å) [LiN₄ tetrahedron, angles 106 to 121°]", "Mg": "4 N at 2.05 to 2.09 Å [MgN₄ tetrahedron, angles 105 to 113°]", "Tc": "4 N (1 at 1.79 and 3 at 1.80 Å) [TcN₄ tetrahedron]", "N1": "1 Tc at 1.80 Å, 2 Mg at 2.06 Å and 1 Li at 2.13 Å", "N2": "1 Tc at 1.79 Å, 2 Mg at 2.05 Å and 1 Li at 2.07 Å", "N3": "1 Tc at 1.80 Å, 2 Mg at 2.08 and 2.09 Å and 1 Li at 2.17 Å"}, "shortest_distances_of_other_pairs_Å": {"Li–Tc": 3.17, "Mg–Tc": 3.2, "Li–Mg": 3.23, "Mg–Mg": 3.28}, "lowest_mixture_of_other_formulas": [{"formula": "LiTcN2", "space_group": "P6_3/mmc", "share_of_atoms": 0.5, "formation_energy_eV_per_atom": -0.589, "structure_is_from": "our own calculations"}, {"formula": "Mg3N2", "space_group": "Ia-3", "share_of_atoms": 0.417, "formation_energy_eV_per_atom": -0.922, "structure_is_from": "the Materials Project"}, {"formula": "N2", "space_group": "Pa-3", "share_of_atoms": 0.083, "formation_energy_eV_per_atom": -0.016, "structure_is_from": "the Materials Project"}], "energy_above_that_mixture_meV_per_atom": -21}, "structure": {"cell": {"a": 6.761, "b": 5.672, "c": 5.216}, "sites": [["Li", "2a", 0, 0.158, 0], ["Mg", "4b", 0.2468, 0.3242, 0.4978], ["Tc", "2a", 0, 0.8261, 0.489], ["N", "2a", 0, 0.129, 0.5933], ["N", "2a", 0, 0.8184, 0.1459], ["N", "4b", 0.2206, 0.6778, 0.5984]], "relaxed_in": "r²SCAN", "before_relaxation": {"source": "a calculated one from the Alexandria database", "space_group": "Pmn2_1", "cell": {"a": 6.822, "b": 5.726, "c": 5.28}, "sites": [["Li", "2a", 0, 0.1575, 0], ["Mg", "4b", 0.2468, 0.3244, 0.4965], ["Tc", "2a", 0, 0.8256, 0.4887], ["N", "2a", 0, 0.1299, 0.593], ["N", "2a", 0, 0.8172, 0.1454], ["N", "4b", 0.2214, 0.6772, 0.599]]}}, "notes_on_the_results": {"notes": ["Through its 4 N, Li shares corners with 8 Mg and 4 Tc. Through its 4 N, Mg shares corners with 4 Li, 4 Mg (Mg–N–Mg 104 to 114°) and 4 Tc. Through its 4 N, Tc shares corners with 4 Li and 8 Mg.", "The relaxed crystal is itself among the listed phases, one from Alexandria.", "No moments survive from a start with parallel spins.", "The band gap is indirect, from the zone-boundary point k = (0.5, 0, 0.5) to the zone-boundary point k = (0.5, 0.5, 0.5). The least direct gap lies at a point near k = (0.5, 0.33, 0.43). Here k is in the reciprocal axes of the conventional cell."]}, "run_times": {"relaxation_and_ground_state": ["The learned potential PET-MAD, first guess at the structure, which DFT may not use (16 atoms): 15 s on 4 vCPUs (AMD EPYC).", "r²SCAN single point, 2 runs (16 atoms): 24 s (200 k-points) and 28 s (48 k-points, spin-polarised) on 4 vCPUs (Intel Xeon).", "r²SCAN relaxation (16 atoms, 48 k-points, 5 steps): 25 s on 4 vCPUs (Intel Xeon).", "r²SCAN single point with band energies (16 atoms, 48 k-points, bands at 82 k-points): 16 s on 16 vCPUs (Intel Xeon).", "r²SCAN single point with band energies, 2 runs (16 atoms, 48 k-points): 17 s (bands at 32 k-points) and 17 s (bands at 7 k-points) on 4 vCPUs (Intel Xeon).", "Together these used 13 vCPU-minutes."]}}